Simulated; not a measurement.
{"formula": "Ba2PdTiO6", "space_group": "Fm-3m", "property": "Seebeck coefficient against doping and temperature", "of": {"carriers": "holes"}, "method": {"name": "Boltzmann equation at a constant relaxation time, on r²SCAN's bands with spin–orbit coupling", "program": "The DFT code and BoltzTraP2 26.3.1", "known_error": "In our tests on 18 doped crystals with gaps under 1 eV in r²SCAN, it missed 76 measured coefficients by 24 μV/K in the median, and nine in ten by under 100."}, "notes": ["BoltzTraP2 interpolated the bands from 179 k-points that symmetry leaves distinct, and misses further points near the edges by about 1 meV.", "Each mass is that of one parabolic band with as many holes and the same conductivity or Seebeck coefficient. Those are of the holes alone, and count the undoped crystal's own among them.", "While one sign of carrier conducts, the coefficient depends on how the relaxation time changes with energy, and not on its length. The second set of values has scattering in proportion to the density of states, which in doped crystals missed measurements by more, nearly always falling short, and sometimes had the wrong sign.", "Doping only moves the Fermi level in the static crystal's bands, which is crude at 10²¹ per cm³. Phonon drag and polarons are left out, and whether the crystal can be so doped or so heated isn't calculated."], "caution": "Some of these results are doubtful; see the notes after them.", "structure": {"cell": {"a": 8.004}, "sites": [["Ba", "8c", 0.25, 0.25, 0.25], ["Pd", "4a", 0, 0, 0], ["Ti", "4b", 0.5, 0.5, 0.5], ["O", "24e", 0.2534, 0, 0]], "relaxed_in": "r²SCAN", "starting_structure": "a calculated one from the Alexandria database"}, "values": {"net_doping_per_cm3": [1e+18, 1e+19, 1e+20, 1e+21], "seebeck_coefficient_microvolt_per_K": {"300 K": [747, 549, 353, 176], "600 K": [227, 640, 452, 259], "900 K": [-416, -205, 447, 293]}, "seebeck_coefficient_with_scattering_by_density_of_states_microvolt_per_K": {"300 K": [677, 479, 284, 119], "600 K": [-480, 546, 404, 222], "900 K": [-518, -513, 235, 264]}, "conductivity_over_relaxation_time_1e18_per_ohm_m_s": {"300 K": [0.0078, 0.078, 0.78, 7.2], "600 K": [0.012, 0.071, 0.71, 7.0], "900 K": [0.4, 0.27, 0.7, 6.7]}, "undoped_seebeck_coefficient_microvolt_per_K": {"600 K": -630, "900 K": -428}, "undoped_seebeck_coefficient_with_scattering_by_density_of_states_microvolt_per_K": {"600 K": -752, "900 K": -515}, "undoped_conductivity_over_relaxation_time_1e18_per_ohm_m_s": {"600 K": 0.019, "900 K": 0.43}, "undoped_carriers_of_each_sign_per_cm3": {"600 K": 2.5e+17, "900 K": 6.2e+18}, "fermi_level_below_the_valence_band_top_eV": {"300 K": [-0.16, -0.1, -0.04, 0.03], "600 K": [-0.38, -0.26, -0.14, -0.01], "900 K": [-0.47, -0.42, -0.26, -0.07]}, "conductivity_mass_in_electron_masses": {"300 K": [3.6, 3.6, 3.6, 3.9], "600 K": [4.0, 4.0, 4.0, 4.1], "900 K": [4.2, 4.2, 4.2, 4.2]}, "seebeck_mass_in_electron_masses": {"300 K": [7.1, 7.1, 7.2, 7.8], "600 K": [7.8, 7.8, 7.8, 7.9], "900 K": [7.0, 7.0, 7.0, 6.9]}, "highest_power_factor_over_relaxation_time_1e10_W_per_m_K2_s": {"300 K": 22, "600 K": 47, "900 K": 58}, "doping_at_that_power_factor_per_cm3": {"300 K": 1e+21, "600 K": 1e+21, "900 K": 1e+21}, "seebeck_coefficient_at_that_power_factor_microvolt_per_K": {"300 K": 176, "600 K": 259, "900 K": 293}, "gap_of_these_bands_eV": 0.83}, "ground_state": {"method": "r²SCAN", "program": "dft", "energy_above_hull_meV_per_atom": 41, "magnetic_order": "none"}, "notes_on_the_results": {"notes": ["The undoped crystal's own electrons and holes change the coefficient by 10 μV/K or more up to 10¹⁹ per cm³ at 600 K and up to 10²⁰ at 900 K, and the second set's often at heavier doping and lower temperature too. Those values, of which some even have their sign reversed, hang on the gap, and on giving electrons and holes the same relaxation time. r²SCAN usually makes a gap too narrow. HSE06 gives these bands a gap of 2.05 eV.", "The bands have a gap of 0.83 eV, against a gap of 0.87 eV without spin–orbit coupling.", "Within 0.3 eV of their top, the valence bands have maxima at X (3 valleys) and at X (3 valleys, 0.12 eV lower). Valleys with a barrier of under 15 meV between them count as one.", "The undoped values hang on the gap, and the coefficient above all on the assumption that electrons and holes have the same relaxation time. At 300 K the gap is too wide for the sums to give them.", "The highest power factor is sought among the dopings of 10¹⁷ to 10²¹ per cm³ that give the coefficient the carriers' own sign, and leave the Fermi level within 0.5 eV of the gap. At 300, 600 and 900 K it is still rising at one of those limits.", "The remaining notes are on the crystal's structure and ground state.", "In our tests on compounds of Rh, Ir, Pd, Pt or Au with oxygen or a halogen, so narrow a gap in r²SCAN was typically 45 to 65% narrower than HSE06's, which may itself be too wide."]}, "run_times": {"this_property": ["r²SCAN+SOC single point with band energies, 3 runs (10 atoms, 5×5×5 k-mesh): from 7 s (bands at 20 k-points) to 21 s (bands at 101 k-points) on 16 vCPUs (Intel Xeon), summing to 42 s.", "r²SCAN+SOC single point with band energies (10 atoms, 5×5×5 k-mesh, bands at 16 k-points): 27 s on 4 vCPUs (Intel Xeon).", "BoltzTraP2, band interpolation and Boltzmann transport (10 atoms, 10 bands, 179 irreducible k-points): 13 s on 4 vCPUs (AMD EPYC).", "BoltzTraP2, band interpolation and search for valleys (10 atoms, 10 bands, 179 irreducible k-points): 13 s on 4 vCPUs (AMD EPYC).", "Together these used 15 vCPU-minutes."]}}